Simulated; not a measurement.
{"formula": "Li2CaCdCl6", "space_group": "R3", "property": "relaxed structure and formation energy", "method": {"name": "r²SCAN", "program": "dft", "known_error": "On oxides and halides in our tests, it missed measured formation enthalpies by 0.07 eV per atom and volumes by 1% on average. Its competing phases and elements may have used any of our builds. Put on one zero, their energies agreed within 0.13 meV per atom in nine of ten, but about one magnetic run in fifty ended in another state."}, "notes": ["A learned potential took the relaxation's first steps, and DFT finished it. No distortion of lower symmetry was looked for, except any that an order of spins or orbitals brings, so the crystal may be unstable against one.", "The hull is built from a list of measured and predicted phases of these elements, in the same method. Most of those were relaxed by a learned potential and then loosely by DFT, which in a few left the potential's cell as it was.", "A label such as Li1 counts that element's sites, in the structure's order.", "The formation energy is relative to bcc Li, fcc Ca, hcp Cd and Cl₂ molecules.", "Our list of phases has no other structure of this formula, so none was compared.", "The gap of a halide in r²SCAN is typically 25 to 35% too narrow, by our tests."], "structure": {"cell": {"a": 6.582, "c": 18.028}, "sites": [["Li", "3a", 0, 0, 0], ["Li", "3a", 0, 0, 0.4984], ["Ca", "3a", 0, 0, 0.6977], ["Cd", "3a", 0, 0, 0.1974], ["Cl", "9b", 0.0101, 0.3559, 0.2638], ["Cl", "9b", 0.0141, 0.6417, 0.7658]], "relaxed_in": "r²SCAN", "before_relaxation": {"source": "a calculated one from the Alexandria database", "space_group": "R3", "cell": {"a": 6.642, "c": 18.194}, "sites": [["Li", "3a", 0, 0, 0], ["Li", "3a", 0, 0, 0.4974], ["Ca", "3a", 0, 0, 0.6971], ["Cd", "3a", 0, 0, 0.1972], ["Cl", "9b", 0.0115, 0.3577, 0.263], ["Cl", "9b", 0.0149, 0.6423, 0.7646]]}}, "values": {"formation_energy_eV_per_atom": -2.045, "energy_above_hull_meV_per_atom": 19, "cohesive_energy_eV_per_atom": 3.45, "band_gap_eV": 4.97, "gap_is_direct": false, "least_direct_gap_eV": 5.03, "density_g_per_cm3": 2.79, "volume_Å3_per_atom": 22.55, "magnetic_order": "none", "dimensions_of_bonding": 3, "is_polar": true, "nearest_neighbours_Å": {"Li–Cl": 2.47, "Cd–Cl": 2.6, "Ca–Cl": 2.7}, "neighbours": {"Li1": "6 Cl (3 at 2.52 and 3 at 2.70 Å) [LiCl₆ octahedron, angles 81 to 97°]", "Li2": "6 Cl (3 at 2.47 and 3 at 2.74 Å) [LiCl₆ octahedron, uneven bonds, angles 82 to 99°]", "Ca": "6 Cl (3 at 2.70 and 3 at 2.77 Å) [CaCl₆ octahedron, angles 82 to 101°]", "Cd": "6 Cl (3 at 2.60 and 3 at 2.69 Å) [CdCl₆ octahedron, angles 81 to 100°]", "Cl1": "2 Li at 2.52 and 2.74 Å, 1 Cd at 2.60 Å and 1 Ca at 2.77 Å", "Cl2": "2 Li at 2.47 and 2.70 Å, 1 Cd at 2.69 Å and 1 Ca at 2.70 Å"}, "shortest_distances_of_other_pairs_Å": {"Li–Cd": 3.56, "Li–Ca": 3.59}, "lowest_mixture_of_other_formulas": [{"formula": "Li2CdCl4", "space_group": "Imma", "share_of_atoms": 0.7, "formation_energy_eV_per_atom": -1.774, "structure_is_from": "the Materials Project"}, {"formula": "CaCl2", "space_group": "Pbcn", "share_of_atoms": 0.3, "formation_energy_eV_per_atom": -2.74, "structure_is_from": "the Materials Project"}], "energy_above_that_mixture_meV_per_atom": 19}, "notes_on_the_results": {"notes": ["Through its 6 Cl, Li1 shares a face with 1 Cd, edges with 3 Ca, and corners with 6 Li (Li–Cl–Li 135 to 138°) and 3 Cd. Through its 6 Cl, Li2 shares a face with 1 Ca, edges with 3 Cd, and corners with 6 Li (Li–Cl–Li 135 to 138°) and 3 Ca. Through its 6 Cl, Ca shares a face with 1 Li, edges with 3 Li, and corners with 3 Li and 6 Cd. Through its 6 Cl, Cd shares a face with 1 Li, edges with 3 Li, and corners with 3 Li and 6 Ca.", "No moments survive from a start with parallel spins.", "The band gap is indirect, from a point near k = (0.14, 0.14, 0) to Γ. At their nearest, the two edges' k-points lie 0.27 Å⁻¹ apart. The least direct gap lies at Γ. Here k is in the reciprocal axes of the conventional cell."]}, "run_times": {"relaxation_and_ground_state": ["The learned potential PET-MAD, first guess at the structure, which DFT may not use (10 atoms): 9 s on 4 vCPUs (AMD EPYC).", "r²SCAN single point, 2 runs (10 atoms): 12 s (50 k-points, spin-polarised) and 21 s (200 k-points) on 4 vCPUs (Intel Xeon).", "r²SCAN relaxation (10 atoms, 50 k-points, 5 steps): 14 s on 4 vCPUs (Intel Xeon).", "r²SCAN single point with band energies, 2 runs (10 atoms, 50 k-points): 13 s (bands at 25 k-points) and 25 s (bands at 64 k-points) on 4 vCPUs (Intel Xeon).", "Together these used 6.3 vCPU-minutes."]}}